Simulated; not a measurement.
{"material": "In₀.₆₈₇₅Al₀.₃₁₂₅As/ZnTe on InAs(110)", "family": "junctions between semiconductors of different families", "design": {"substrate": "InAs", "face": "110", "first": "In0.6875Al0.3125As", "second": "ZnTe"}, "junction": "In₀.₆₈₇₅Al₀.₃₁₂₅As/ZnTe on InAs(110)", "substrate": "InAs", "face": "110", "method": "VASP. Each layer is strained to the substrate's lattice and relaxed in r²SCAN+rVV10. Its band edges are HSE06's, plus the shift that spin–orbit coupling gives the valence edge in r²SCAN. A superlattice of the two, relaxed in r²SCAN, lines them up. An alloy's conduction edge is the centre of its lowest unfolded valley. Its valence edge comes from the centre of its cell's three top levels, split again by the standard three-band formula, with its parents' calculated splitting under this strain and the cell's own strength of spin–orbit coupling.", "check_against_measurements": {"summary": "Against 14 measured junctions between families, the barrier for holes missed by 0.38 eV on average and by up to 0.75. Ten have germanium or its tin alloy as one side, six of them from one laboratory, and all ten steps came out too large in size. Only two join a III–V to a II–VI, and both came out about 0.2 eV too small. The other two, with silicon and copper chloride, came out 0.6 eV too small, and silicon-rich layers were left out of these rules after that was seen. Ten were measured on (001), where the offset depends on the interface's make-up, and all were calculated on (110). Barriers for electrons missed by 0.34 on average, their changes were no better than predicting none, and the gaps weren't scored.", "properties": {"barrier for holes": {"bar": "missed, with values 0.38 eV off on average against a bar of 0.34, though its error in a change is 0.17 where predicting no change has 0.49", "least_change_taken_as_resolved": "0.65 eV"}}, "failed": {"barrier for electrons": "an error in a change of 0.34 eV, against a bar of 0.17 and 0.33 for predicting no change"}}, "limits": "The atoms are at rest and the interfaces abrupt. Each layer is taken as coherent and uniform, whether or not it could be grown so. This method's gaps are mostly too small, by up to about 0.3 eV in cubic III–V compounds, 0.5 in cubic II–VI ones and 0.9 in ZnO, so it can close a narrow gap that is really open. Real interfaces between families mix and dope each other, which is left out. Against the centre of the top levels in cells of 256 atoms, in r²SCAN without spin–orbit coupling, an alloy's valence edge was mostly within 0.04 eV, but up to 0.12 too low in alloys of very unlike anions, whose highest, partly localised level lay up to 0.18 above it. The small cell also mixes the valleys, so the conduction edge can lie 0.3 eV above the cell's lowest level, and is then uncertain by about 0.1.", "definition": "A barrier is the step in energy that a carrier meets in passing from the first layer into the second, as the mean of the superlattice's two interfaces. For electrons it is the second layer's conduction edge less the first's, and for holes the first layer's valence edge less the second's.", "barriers_eV": {"HSE06": {"electrons": 1.273, "holes": 0.293}, "HSE06 with spin–orbit coupling": {"electrons": 1.273, "holes": 0.07}}, "alignment_as_calculated": "of type I, with both carriers in the first layer, though its smaller barrier is near enough to zero for the method's error to change the type", "first_layer": {"material": "In0.6875Al0.3125As", "cell": "one special quasirandom structure of 32 atoms", "unstrained_a_by_Vegards_law_A": 5.955, "mean_strain_in_plane_percent": 2.2, "strain_along_growth_axis_percent": -1.49, "mean_tensile_stress_in_plane_GPa": 2.8, "mean_bond_lengths_A": {"Al–As": 2.508, "In–As": 2.651}, "band_gap_eV": {"HSE06": 0.7, "HSE06 with spin–orbit coupling": 0.647}, "HSE06_valleys_above_conduction_edge_eV": {"Γ": [0.0], "L": [0.8, 0.8, 1.09, 1.08], "X": [1.28, 1.28, 1.21], "Δ": [1.35, 1.35, 1.31]}, "splitting_of_top_two_valence_bands_from_its_parents_under_this_strain_eV": 0.192, "small_cells_own_highest_level_above_the_valence_edge_eV": 0.025, "structure_before_relaxing": {"cell_A": [[8.607, 0.0, 0.0], [0.0, 12.172, 0.0], [0.0, 0.0, 8.312]], "symbols": ["In", "As", "In", "As", "Al", "As", "In", "As", "In", "As", "In", "As", "In", "As", "Al", "As", "In", "As", "In", "As", "In", "As", "In", "As", "In", "As", "Al", "As", "Al", "As", "Al", "As"], "positions_A": [[0.0, 0.0, 1.039], [0.0, 1.522, 3.117], [2.152, 3.043, 3.117], [2.152, 4.564, 1.039], [0.0, 0.0, 5.195], [0.0, 1.522, 7.273], [2.152, 3.043, 7.273], [2.152, 4.564, 5.195], [0.0, 6.086, 1.039], [0.0, 7.608, 3.117], [2.152, 9.129, 3.117], [2.152, 10.65, 1.039], [0.0, 6.086, 5.195], [0.0, 7.608, 7.273], [2.152, 9.129, 7.273], [2.152, 10.65, 5.195], [4.303, 0.0, 1.039], [4.303, 1.522, 3.117], [6.455, 3.043, 3.117], [6.455, 4.564, 1.039], [4.303, 0.0, 5.195], [4.303, 1.522, 7.273], [6.455, 3.043, 7.273], [6.455, 4.564, 5.195], [4.303, 6.086, 1.039], [4.303, 7.608, 3.117], [6.455, 9.129, 3.117], [6.455, 10.65, 1.039], [4.303, 6.086, 5.195], [4.303, 7.608, 7.273], [6.455, 9.129, 7.273], [6.455, 10.65, 5.195]]}, "structure_after_relaxing": {"cell_A": [[8.607, 0.0, 0.0], [0.0, 12.172, 0.0], [0.0, 0.0, 8.296]], "symbols": ["In", "As", "In", "As", "Al", "As", "In", "As", "In", "As", "In", "As", "In", "As", "Al", "As", "In", "As", "In", "As", "In", "As", "In", "As", "In", "As", "Al", "As", "Al", "As", "Al", "As"], "positions_A": [[-0.02, -0.1, 1.023], [-0.001, 1.419, 3.219], [2.148, 3.028, 3.15], [2.14, 4.61, 1.038], [-0.016, -0.084, 5.201], [-0.01, 1.444, 7.152], [2.147, 3.034, 7.221], [2.255, 4.727, 5.185], [-0.017, 6.145, 1.013], [-0.103, 7.713, 3.11], [2.155, 9.105, 3.146], [2.162, 10.547, 0.941], [-0.016, 6.145, 5.207], [0.003, 7.803, 7.256], [2.148, 9.127, 7.223], [2.05, 10.662, 5.282], [4.323, -0.107, 1.022], [4.302, 1.483, 3.112], [6.457, 3.02, 3.152], [6.466, 4.58, 1.029], [4.321, -0.106, 5.2], [4.309, 1.509, 7.259], [6.457, 3.022, 7.222], [6.352, 4.699, 5.198], [4.321, 6.152, 1.015], [4.408, 7.653, 3.216], [6.457, 9.113, 3.145], [6.444, 10.461, 1.039], [4.322, 6.167, 5.203], [4.303, 7.741, 7.15], [6.46, 9.119, 7.227], [6.556, 10.575, 5.186]]}}, "second_layer": {"material": "ZnTe", "cell": "four atoms", "unstrained_a_by_Vegards_law_A": 6.087, "mean_strain_in_plane_percent": -0.02, "strain_along_growth_axis_percent": 0.01, "mean_tensile_stress_in_plane_GPa": 0.0, "mean_bond_lengths_A": {"Zn–Te": 2.636}, "band_gap_eV": {"HSE06": 2.266, "HSE06 with spin–orbit coupling": 1.99}, "HSE06_valleys_above_conduction_edge_eV": {"Γ": [-0.0], "L": [0.41, 0.41, 0.41, 0.41], "Δ": [0.7, 0.7, 0.7], "X": [0.78, 0.78, 0.78]}, "r2SCAN_splitting_of_top_two_valence_bands_eV": 0.001, "structure_before_relaxing": {"cell_A": [[4.303, 0.0, 0.0], [0.0, 6.086, 0.0], [0.0, 0.0, 4.305]], "symbols": ["Zn", "Te", "Zn", "Te"], "positions_A": [[0.0, 0.0, 1.076], [0.0, 1.522, 3.228], [2.152, 3.043, 3.228], [2.152, 4.564, 1.076]]}, "structure_after_relaxing": {"cell_A": [[4.303, 0.0, 0.0], [0.0, 6.086, 0.0], [0.0, 0.0, 4.305]], "symbols": ["Zn", "Te", "Zn", "Te"], "positions_A": [[0.0, 0.0, 1.076], [0.0, 1.522, 3.228], [2.152, 3.043, 3.228], [2.152, 4.564, 1.076]]}}, "superlattice_before_relaxing": {"cell_A": [[8.607, 0.0, 0.0], [0.0, 12.172, 0.0], [0.0, 0.0, 33.811]], "symbols": ["In", "As", "In", "As", "Al", "As", "In", "As", "In", "As", "In", "As", "In", "As", "Al", "As", "In", "As", "In", "As", "In", "As", "In", "As", "In", "As", "Al", "As", "Al", "As", "Al", "As", "In", "As", "In", "As", "Al", "As", "In", "As", "In", "As", "In", "As", "In", "As", "Al", "As", "In", "As", "In", "As", "In", "As", "In", "As", "In", "As", "Al", "As", "Al", "As", "Al", "As", "Zn", "Te", "Zn", "Te", "Zn", "Te", "Zn", "Te", "Zn", "Te", "Zn", "Te", "Zn", "Te", "Zn", "Te", "Zn", "Te", "Zn", "Te", "Zn", "Te", "Zn", "Te", "Zn", "Te", "Zn", "Te", "Zn", "Te", "Zn", "Te", "Zn", "Te", "Zn", "Te", "Zn", "Te", "Zn", "Te", "Zn", "Te", "Zn", "Te", "Zn", "Te", "Zn", "Te", "Zn", "Te", "Zn", "Te", "Zn", "Te", "Zn", "Te", "Zn", "Te", "Zn", "Te", "Zn", "Te", "Zn", "Te"], "positions_A": [[8.587, 12.072, 1.023], [8.606, 1.419, 3.219], [2.148, 3.028, 3.15], [2.14, 4.61, 1.038], [8.591, 12.088, 5.201], [8.596, 1.444, 7.152], [2.147, 3.034, 7.221], [2.255, 4.727, 5.185], [8.59, 6.145, 1.013], [8.504, 7.713, 3.11], [2.155, 9.105, 3.146], [2.162, 10.547, 0.941], [8.591, 6.145, 5.207], [0.003, 7.803, 7.256], [2.148, 9.127, 7.223], [2.05, 10.662, 5.282], [4.323, 12.065, 1.022], [4.302, 1.483, 3.112], [6.457, 3.02, 3.152], [6.466, 4.58, 1.029], [4.321, 12.066, 5.2], [4.309, 1.509, 7.259], [6.457, 3.022, 7.222], [6.352, 4.699, 5.198], [4.321, 6.152, 1.015], [4.408, 7.653, 3.216], [6.457, 9.113, 3.145], [6.444, 10.461, 1.039], [4.322, 6.167, 5.203], [4.303, 7.741, 7.15], [6.46, 9.119, 7.227], [6.556, 10.575, 5.186], [8.587, 12.072, 9.32], [8.606, 1.419, 11.515], [2.148, 3.028, 11.446], [2.14, 4.61, 9.335], [8.591, 12.088, 13.498], [8.596, 1.444, 15.448], [2.147, 3.034, 15.518], [2.255, 4.727, 13.481], [8.59, 6.145, 9.309], [8.504, 7.713, 11.407], [2.155, 9.105, 11.443], [2.162, 10.547, 9.238], [8.591, 6.145, 13.503], [0.003, 7.803, 15.553], [2.148, 9.127, 15.519], [2.05, 10.662, 13.578], [4.323, 12.065, 9.318], [4.302, 1.483, 11.409], [6.457, 3.02, 11.448], [6.466, 4.58, 9.325], [4.321, 12.066, 13.497], [4.309, 1.509, 15.555], [6.457, 3.022, 15.518], [6.352, 4.699, 13.494], [4.321, 6.152, 9.312], [4.408, 7.653, 11.512], [6.457, 9.113, 11.442], [6.444, 10.461, 9.335], [4.322, 6.167, 13.499], [4.303, 7.741, 15.446], [6.46, 9.119, 15.523], [6.556, 10.575, 13.482], [8.607, 0.0, 17.669], [8.607, 1.522, 19.821], [2.152, 3.043, 19.821], [2.152, 4.564, 17.669], [8.607, 0.0, 21.974], [8.607, 1.522, 24.126], [2.152, 3.043, 24.126], [2.152, 4.564, 21.974], [8.607, 0.0, 26.278], [8.607, 1.522, 28.43], [2.152, 3.043, 28.43], [2.152, 4.564, 26.278], [8.607, 0.0, 30.583], [8.607, 1.522, 32.735], [2.152, 3.043, 32.735], [2.152, 4.564, 30.583], [8.607, 6.086, 17.669], [8.607, 7.608, 19.821], [2.152, 9.129, 19.821], [2.152, 10.65, 17.669], [8.607, 6.086, 21.974], [8.607, 7.608, 24.126], [2.152, 9.129, 24.126], [2.152, 10.65, 21.974], [8.607, 6.086, 26.278], [8.607, 7.608, 28.43], [2.152, 9.129, 28.43], [2.152, 10.65, 26.278], [8.607, 6.086, 30.583], [8.607, 7.608, 32.735], [2.152, 9.129, 32.735], [2.152, 10.65, 30.583], [4.303, 0.0, 17.669], [4.303, 1.522, 19.821], [6.455, 3.043, 19.821], [6.455, 4.564, 17.669], [4.303, 0.0, 21.974], [4.303, 1.522, 24.126], [6.455, 3.043, 24.126], [6.455, 4.564, 21.974], [4.303, 0.0, 26.278], [4.303, 1.522, 28.43], [6.455, 3.043, 28.43], [6.455, 4.564, 26.278], [4.303, 0.0, 30.583], [4.303, 1.522, 32.735], [6.455, 3.043, 32.735], [6.455, 4.564, 30.583], [4.303, 6.086, 17.669], [4.303, 7.608, 19.821], [6.455, 9.129, 19.821], [6.455, 10.65, 17.669], [4.303, 6.086, 21.974], [4.303, 7.608, 24.126], [6.455, 9.129, 24.126], [6.455, 10.65, 21.974], [4.303, 6.086, 26.278], [4.303, 7.608, 28.43], [6.455, 9.129, 28.43], [6.455, 10.65, 26.278], [4.303, 6.086, 30.583], [4.303, 7.608, 32.735], [6.455, 9.129, 32.735], [6.455, 10.65, 30.583]]}, "superlattice_after_relaxing": {"cell_A": [[8.607, 0.0, 0.0], [0.0, 12.172, 0.0], [0.0, 0.0, 33.811]], "symbols": ["In", "As", "In", "As", "Al", "As", "In", "As", "In", "As", "In", "As", "In", "As", "Al", "As", "In", "As", "In", "As", "In", "As", "In", "As", "In", "As", "Al", "As", "Al", "As", "Al", "As", "In", "As", "In", "As", "Al", "As", "In", "As", "In", "As", "In", "As", "In", "As", "Al", "As", "In", "As", "In", "As", "In", "As", "In", "As", "In", "As", "Al", "As", "Al", "As", "Al", "As", "Zn", "Te", "Zn", "Te", "Zn", "Te", "Zn", "Te", "Zn", "Te", "Zn", "Te", "Zn", "Te", "Zn", "Te", "Zn", "Te", "Zn", "Te", "Zn", "Te", "Zn", "Te", "Zn", "Te", "Zn", "Te", "Zn", "Te", "Zn", "Te", "Zn", "Te", "Zn", "Te", "Zn", "Te", "Zn", "Te", "Zn", "Te", "Zn", "Te", "Zn", "Te", "Zn", "Te", "Zn", "Te", "Zn", "Te", "Zn", "Te", "Zn", "Te", "Zn", "Te", "Zn", "Te", "Zn", "Te", "Zn", "Te"], "positions_A": [[8.589, 12.031, 1.207], [8.608, 1.442, 3.318], [2.15, 3.026, 3.152], [2.151, 4.516, 0.987], [8.595, 12.068, 5.258], [8.6, 1.429, 7.194], [2.152, 3.019, 7.225], [2.258, 4.722, 5.194], [8.587, 5.992, 1.109], [8.507, 7.692, 3.103], [2.156, 9.099, 3.142], [2.154, 10.572, 0.969], [8.594, 6.143, 5.224], [0.004, 7.786, 7.287], [2.149, 9.109, 7.25], [2.049, 10.632, 5.303], [4.321, 12.031, 1.122], [4.302, 1.491, 3.162], [6.458, 3.017, 3.15], [6.459, 4.471, 0.96], [4.321, 12.041, 5.23], [4.311, 1.488, 7.286], [6.459, 3.006, 7.225], [6.353, 4.694, 5.205], [4.328, 5.993, 1.193], [4.409, 7.645, 3.262], [6.461, 9.104, 3.177], [6.45, 10.483, 1.121], [4.323, 6.162, 5.246], [4.305, 7.728, 7.189], [6.462, 9.102, 7.258], [6.562, 10.552, 5.225], [8.59, 12.055, 9.355], [8.608, 1.403, 11.541], [2.151, 3.009, 11.451], [2.144, 4.59, 9.342], [8.592, 12.069, 13.521], [8.6, 1.396, 15.484], [2.153, 2.939, 15.431], [2.254, 4.714, 13.483], [8.592, 6.123, 9.341], [8.503, 7.68, 11.448], [2.155, 9.077, 11.457], [2.163, 10.53, 9.262], [8.589, 6.13, 13.571], [-0.003, 7.745, 15.652], [2.14, 9.045, 15.47], [2.049, 10.638, 13.588], [4.323, 12.052, 9.358], [4.302, 1.458, 11.459], [6.456, 3.001, 11.461], [6.467, 4.558, 9.336], [4.322, 12.047, 13.566], [4.302, 1.448, 15.658], [6.449, 2.932, 15.47], [6.35, 4.678, 13.513], [4.324, 6.129, 9.34], [4.411, 7.628, 11.535], [6.459, 9.087, 11.439], [6.445, 10.448, 9.352], [4.322, 6.151, 13.531], [4.301, 7.694, 15.485], [6.462, 9.04, 15.427], [6.558, 10.556, 13.457], [8.606, 0.045, 17.503], [8.605, 1.514, 19.727], [2.148, 3.055, 19.8], [2.145, 4.668, 17.697], [8.604, 0.027, 21.917], [8.606, 1.533, 24.088], [2.151, 3.054, 24.113], [2.149, 4.57, 21.955], [8.605, 0.017, 26.249], [8.606, 1.54, 28.404], [2.152, 3.06, 28.416], [2.151, 4.584, 26.261], [8.606, 0.017, 30.553], [8.606, 1.558, 32.709], [2.151, 3.132, 32.806], [2.151, 4.575, 30.576], [8.605, 6.246, 17.568], [8.606, 7.625, 19.828], [2.152, 9.128, 19.828], [2.149, 10.622, 17.641], [8.604, 6.094, 21.964], [8.607, 7.627, 24.102], [2.153, 9.144, 24.098], [2.152, 10.679, 21.949], [8.606, 6.107, 26.251], [8.607, 7.634, 28.394], [2.153, 9.15, 28.41], [2.152, 10.667, 26.252], [8.608, 6.098, 30.523], [8.605, 7.675, 32.632], [2.152, 9.215, 32.778], [2.153, 10.671, 30.564], [4.292, 0.031, 17.607], [4.303, 1.526, 19.788], [6.456, 3.055, 19.806], [6.453, 4.679, 17.714], [4.305, 0.025, 21.953], [4.304, 1.538, 24.106], [6.456, 3.053, 24.114], [6.455, 4.569, 21.959], [4.305, 0.015, 26.252], [4.305, 1.543, 28.394], [6.456, 3.062, 28.409], [6.456, 4.585, 26.257], [4.304, 0.016, 30.531], [4.304, 1.573, 32.658], [6.457, 3.115, 32.768], [6.456, 4.581, 30.563], [4.296, 6.257, 17.471], [4.302, 7.616, 19.767], [6.453, 9.13, 19.803], [6.447, 10.627, 17.602], [4.303, 6.096, 21.924], [4.303, 7.62, 24.083], [6.454, 9.146, 24.099], [6.453, 10.674, 21.939], [4.304, 6.109, 26.249], [4.304, 7.63, 28.405], [6.455, 9.154, 28.439], [6.454, 10.662, 26.265], [4.302, 6.101, 30.549], [4.306, 7.662, 32.685], [6.456, 9.22, 32.85], [6.454, 10.668, 30.611]]}, "run_times": ["r²SCAN+rVV10 relaxation of a strained layer in VASP, 2 runs (4 to 32 atoms): 70 to 1,386 s each on 16 vCPUs (AMD EPYC, Intel Xeon).", "r²SCAN and HSE06 levels of a strained layer in VASP, 2 runs (4 to 32 atoms): 178 to 2,918 s each on 16 vCPUs (AMD EPYC).", "r²SCAN levels of a strained layer, without and with spin–orbit coupling, in VASP, 2 runs (4 to 32 atoms): 76 to 564 s each on 16 vCPUs (Intel Xeon).", "r²SCAN relaxation of the superlattice in VASP (128 atoms): 2,155 s on 60 vCPUs (Intel Xeon)."]}